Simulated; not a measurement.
{"formula": "FeSbO2", "space_group": "R-3m", "property": "electric field gradients and quadrupole couplings", "method": {"name": "r²SCAN+U (U = 2.5 eV on Fe)", "program": "dft", "known_error": "In our tests on 74 crystals, none a known magnet or with a U, 83 quadrupole couplings lay typically 10% from the measured ones, but small ones can be far off, and in four salts with nearly degenerate d orbitals Fe's Mössbauer splittings were mostly 1.6 to 3 times too large."}, "notes": ["The gradients are for atoms at rest. Vzz is the tensor's principal value of largest size. A coupling is the size of eQVzz/h, for the isotope's tabulated quadrupole moment Q (Stone, IAEA, INDC(NDS)-0833, 2021).", "Spin–orbit coupling is left out, which can move the gradients at and beside Sb. In our tests it moved some heavy elements' by next to nothing, and Bi's in Bi₂Se₃ by over half.", "The gradients are those of the magnetic state, whose order, uneven filling of the orbitals or slight distortion can give a site a gradient or an asymmetry that the structure's symmetry forbids. Where it makes a site's atoms differ, the largest is given. An NQR line leaves out the hyperfine field of that order, which would split it.", "The remaining notes are on the crystal's structure and ground state.", "A non-collinear magnetic order, of which none was calculated, may be lower.", "r²SCAN+U can choose the wrong magnetic order, or give one to a crystal that really has none."], "caution": "Some of these results are doubtful; see the notes after them.", "structure": {"cell": {"a": 3.149, "c": 19.231}, "sites": [["Fe", "3a", 0, 0, 0], ["Sb", "3b", 0, 0, 0.5], ["O", "6c", 0, 0, 0.3866]], "relaxed_in": "r²SCAN+U (U = 2.5 eV on Fe)", "starting_structure": "a calculated one from the Alexandria database"}, "values": {"sites": {"Fe": {"Vzz_1e21_V_per_m2": -3.66, "asymmetry": 0.0}, "Sb": {"Vzz_1e21_V_per_m2": 25.0, "asymmetry": 0.0, "Vzz_axis": "along c (towards a neighbouring O)", "isotope": "121Sb", "quadrupole_coupling_size_MHz": 329, "highest_NQR_line_MHz": 98.6}, "O": {"Vzz_1e21_V_per_m2": 3.72, "asymmetry": 0.0, "isotope": "17O", "quadrupole_coupling_size_MHz": 2.3, "highest_NQR_line_MHz": 0.691}}}, "ground_state": {"method": "r²SCAN+U", "program": "dft", "energy_above_hull_meV_per_atom": 191, "magnetic_order": "antiferromagnetic"}, "notes_on_the_results": {"notes": ["By Löwdin's projections, Sb's p orbital along the axis of Vzz holds 0.58 electrons, and the two across it 0.98 each on average. These counts move charge from anions to cations, so they compare only between sites with like neighbours, and to about 0.03 electron. In our tests such counts followed large changes of a gradient, but not always those of about 10%.", "At Fe and O, a coarser mesh of k-points may change the gradient by up to a quarter, or by 0.04 × 10²¹ V/m² where it is small.", "The remaining notes are on the crystal's structure and ground state.", "The electrons with a U may settle in several states, and this is the lowest that a search found in this cell.", "The crystal comes out as a metal with its U, which suits insulators: a U favours moments, and an order of charges or orbitals that would open a gap can be missed."]}, "run_times": {"this_property": ["r²SCAN+U single point with electric field gradients, 2 runs (8 atoms, spin-polarised): 19 s (1,600 k-points) and 69 s (4,563 k-points) on 16 vCPUs (AMD EPYC).", "r²SCAN+U single point (8 atoms, 2,592 k-points, spin-polarised): 84 s on 16 vCPUs (AMD EPYC).", "Together these used 46 vCPU-minutes."]}}